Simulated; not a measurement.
{"formula": "Nd2CuO4", "space_group": "Cmce", "property": "electronic permittivity and Born charges", "method": {"name": "HSE06 perturbation theory, with the ions held, on the structure from r²SCAN, in its magnetic order", "program": "our DFT code", "known_error": "In our tests of HSE06 on 15 magnetic insulators, beside four in which it gave no value or didn't finish, the electronic permittivity was typically 6% from the measured one, and no crystal's mean error was much over 10%, except in two compounds of Eu, whose values were 20 and 51% too high, but no tested crystal had 4f in the core."}, "notes": ["The indices and the reflectance, at normal incidence, hold well below the gap and above the vibrations, and the polarisability is by Clausius and Mossotti's relation. A single permittivity is a mean over directions, and the single index and the reflectance follow from the mean electronic permittivity. The principal indices are listed lowest first, and the birefringence is their spread.", "Tensors have x along a and y in the plane of a and b, and a Born tensor is that of the atom at its site's listed position, with a row for each direction of the field. An element's sites are numbered in the structure's order.", "The structure's stability wasn't tested in HSE06.", "The remaining notes are on the crystal's structure and ground state.", "A real form can lie above another if it is made at high pressure or temperature. DFT can also misrank two forms, as r²SCAN puts rutile above anatase, and hcp Co above bcc.", "Nd is calculated as trivalent, with its 4f electrons held in the core, so their moment and levels are left out. Its PAW file is pslibrary's, regenerated with an added f projector that was set by agreement with VASP.", "r²SCAN can choose the wrong magnetic order, or give one to a crystal that really has none."], "caution": "Some of these results are doubtful; see the notes after them.", "structure": {"cell": {"a": 5.225, "b": 12.812, "c": 5.473}, "sites": [["Nd", "8f", 0, 0.1385, 0.4849], ["Cu", "4a", 0, 0, 0], ["O", "8e", 0.25, 0.4856, 0.25], ["O", "8f", 0, 0.1854, 0.0636]], "relaxed_in": "r²SCAN", "starting_structure": "a calculated one from the Materials Project"}, "values": {"electronic_permittivity": 4.7, "refractive_index": 2.17, "principal_refractive_indices": [2.15, 2.151, 2.205], "birefringence": 0.055, "reflectance_below_the_gap": 0.136, "electronic_polarisability_Å3_per_formula_unit": 12.1, "electronic_permittivity_tensor": [[4.62, 0, 0], [0, 4.63, 0], [0, 0, 4.86]], "born_charges_e": [{"site": "Nd", "mean": 3.99, "tensor": [[3.6, 0, 0], [0, 4.49, -0.22], [0, -0.08, 3.86]]}, {"site": "Cu", "mean": 1.94, "tensor": [[1.95, 0, 0], [0, 1.57, 0.03], [0, -0.1, 2.29]]}, {"site": "O1", "mean": -2.34, "tensor": [[-2.24, 0, 0.23], [0, -2.26, 0], [0.19, 0, -2.52]]}, {"site": "O2", "mean": -2.61, "tensor": [[-2.34, 0, 0], [0, -3.02, 0.43], [0, 0.4, -2.48]]}]}, "ground_state": {"method": "r²SCAN", "program": "our DFT code", "energy_above_hull_meV_per_atom": 48, "magnetic_order_without_4f_moments": "antiferromagnetic"}, "notes_on_the_results": {"notes": ["Where the gap without exact exchange is narrow or closed, as it is here, HSE06's electronic permittivity can be far off.", "The remaining notes are on the crystal's structure and ground state.", "The crystal lies 48 meV per atom above another structure of this formula, a measured one (COD 2101454) in space group I4/mmm.", "Without a U, the gap in r²SCAN of a compound with moments on an open d shell can be several times too narrow."]}, "run_times": {"this_property": ["Our DFT code, HSE06 single point (14 atoms, 48 k-points, spin-polarised): 3.9 min on 16 vCPUs (Intel Xeon).", "Our DFT code, HSE06 DFPT permittivity and Born charges with their ground state (14 atoms, 48 k-points, spin-polarised): 18 min on 32 vCPUs (Intel Xeon).", "Together these used 11 vCPU-hours."]}}